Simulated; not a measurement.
{"formula": "Sc2InN", "space_group": "Cmcm", "property": "Bader charges", "method": {"name": "r²SCAN, with Bader's analysis of the density", "program": "our DFT code", "known_error": "In our tests on over 100 crystals, our DFT code's and VASP's mean charges of an element differed by 0.01 e in the median, and by about 0.3 e at most, in perchlorates, where our DFT code's match a calculation with all the electrons."}, "notes": ["A Bader charge is not an oxidation state: in a salt it's usually smaller, and in an alloy it also counts how the atoms share the space.", "Our own script averages the atoms' charges, and gives any maximum of the density on a bond between two like atoms of a non-metal or metalloid to those atoms.", "Electrons between the atoms, as in an electride, count as an atom's unless the density has a maximum there."], "caution": "The crystal's structure or ground state is in some doubt; see the notes after the results.", "structure": {"cell": {"a": 3.265, "b": 18.291, "c": 4.515}, "sites": [["Sc", "4c", 0, 0.1202, 0.25], ["Sc", "4c", 0, 0.2862, 0.25], ["In", "4c", 0, 0.4538, 0.25], ["N", "4c", 0, 0.703, 0.25]], "relaxed_in": "r²SCAN", "starting_structure": "a calculated one from the Alexandria database"}, "values": {"mean_charges_e": {"Sc": 1.51, "In": -0.99, "N": -2.04}, "mean_basin_volumes_Å3": {"Sc": 11.7, "In": 29.1, "N": 15.1}}, "ground_state": {"method": "r²SCAN", "program": "our DFT code", "energy_above_hull_meV_per_atom": 80, "magnetic_order": "ferromagnetic", "kind_of_order_is_decided_in_this_method": false}, "notes_on_the_results": {"notes": ["The remaining notes are on the crystal's structure and ground state.", "The magnetic order is undecided, since a rougher run with opposed spins, which are slight within the atomic spheres, ended near or below parallel spins and wasn't followed up. DFT often gives a metal weak moments that the real one lacks, so this one's may not be real."]}, "run_times": {"this_property": ["Our DFT code, r²SCAN single point with Bader charges (8 atoms, 640 k-points, spin-polarised): 23 s on 16 vCPUs (AMD EPYC)."]}}